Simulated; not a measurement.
{"formula": "La4SbTeSe2", "space_group": "Imma", "property": "Bader charges", "method": {"name": "r²SCAN+rVV10, with Bader's analysis of the density", "program": "our DFT code", "known_error": "In our tests on over 100 crystals, our DFT code's and VASP's mean charges of an element differed by 0.01 e in the median, and by about 0.3 e at most, in perchlorates, where our DFT code's match a calculation with all the electrons."}, "notes": ["A Bader charge is not an oxidation state: in a salt it's usually smaller, and in an alloy it also counts how the atoms share the space.", "Our own script averages the atoms' charges, and gives any maximum of the density on a bond between two like atoms of a non-metal or metalloid to those atoms.", "Electrons between the atoms, as in an electride, count as an atom's unless the density has a maximum there.", "The values leave out spin–orbit coupling."], "values": {"mean_charges_e": {"La": 1.54, "Sb": -1.69, "Te": -1.4, "Se": -1.53}, "mean_basin_volumes_Å3": {"La": 24.1, "Sb": 42.9, "Te": 41.8, "Se": 33.8}}, "structure": {"cell": {"a": 8.862, "b": 8.925, "c": 12.584}, "sites": [["La", "8h", 0, 0.0159, 0.7455], ["La", "8i", 0.241, 0.25, 0.5078], ["Sb", "4a", 0, 0, 0], ["Te", "4c", 0.25, 0.25, 0.25], ["Se", "4b", 0, 0, 0.5], ["Se", "4d", 0.25, 0.25, 0.75]], "relaxed_in": "r²SCAN+rVV10", "starting_structure": "a calculated one from the Alexandria database"}, "ground_state": {"method": "r²SCAN+rVV10", "program": "our DFT code", "energy_above_hull_meV_per_atom": 16, "magnetic_order": "none"}, "run_times": {"this_property": ["Our DFT code, r²SCAN+rVV10 single point with Bader charges (16 atoms, 192 k-points): 20 s on 16 vCPUs (AMD EPYC)."]}}